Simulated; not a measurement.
{"formula": "AlReCl8", "space_group": "Cmcm", "property": "Bader charges", "method": {"name": "r²SCAN+rVV10, with Bader's analysis of the density", "program": "our DFT code", "known_error": "In our tests on over 100 crystals, our DFT code's and VASP's mean charges of an element differed by 0.01 e in the median, and by about 0.3 e at most, in perchlorates, where our DFT code's match a calculation with all the electrons."}, "notes": ["Sites are numbered by element in the order of the structure's list, and are given only where an element's atoms differ by 0.05 e or more.", "A Bader charge is not an oxidation state: in a salt it's usually smaller, and in an alloy it also counts how the atoms share the space.", "Our own script averages the atoms' charges, and gives any maximum of the density on a bond between two like atoms of a non-metal or metalloid to those atoms.", "The values leave out spin–orbit coupling.", "The remaining notes are on the crystal's structure and ground state.", "The ground state's two gaps alone don't show whether spin–orbit coupling has inverted the bands.", "Without a U, the gap in r²SCAN+rVV10 of a compound with moments on an open d shell can be several times too narrow.", "The magnetic orders were compared without spin–orbit coupling, which is strong on Re, and can change which is lowest.", "r²SCAN+rVV10 can choose the wrong magnetic order, or give one to a crystal that really has none."], "caution": "The crystal's structure or ground state is in some doubt; see the notes after the results.", "structure": {"cell": {"a": 7.798, "b": 16.683, "c": 7.925}, "sites": [["Al", "4c", 0, 0.183, 0.25], ["Re", "4c", 0, 0.3875, 0.25], ["Cl", "8f", 0, 0.1164, 0.0263], ["Cl", "8f", 0, 0.3663, 0.5318], ["Cl", "8g", 0.2128, 0.272, 0.25], ["Cl", "8g", 0.2089, 0.4779, 0.25]], "relaxed_in": "r²SCAN+rVV10", "starting_structure": "a calculated one, made by putting other elements into a structure from the Materials Project or the Crystallography Open Database and relaxing it with the learned potential PET-OMat"}, "values": {"mean_charges_e": {"Al": 2.45, "Re": 1.94, "Cl": -0.55}, "charges_of_unlike_sites_e": {"Cl1": -0.8, "Cl2": -0.39, "Cl3": -0.68, "Cl4": -0.33}, "mean_basin_volumes_Å3": {"Al": 4.6, "Re": 12.8, "Cl": 30.0}}, "ground_state": {"method": "r²SCAN+rVV10", "program": "our DFT code", "energy_above_hull_meV_per_atom": 29, "magnetic_order": "ferromagnetic", "kind_of_order_is_decided_in_this_method": false}, "notes_on_the_results": {"notes": ["The remaining notes are on the crystal's structure and ground state.", "The magnetic order is undecided, since the lowest states are too close to rank with confidence."]}, "run_times": {"this_property": ["Our DFT code, r²SCAN+rVV10 single point with Bader charges (20 atoms, 144 k-points, spin-polarised): 45 s on 16 vCPUs (Intel Xeon)."]}}